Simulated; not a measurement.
{"formula": "Ca7Mg3", "space_group": "C2/m", "property": "orbital make-up of the electronic states", "method": {"name": "r²SCAN, with Löwdin's projections of the states", "program": "our DFT code", "known_error": "In our tests on 61 crystals, our DFT code and VASP agreed within 0.05 eV on a centre and 1 point on a share nine times in ten, but another choice of orbitals often changes a share by 10 to 60% of itself, and typically moves a centre by 0.1 eV, or by 0.3 for an early metal's d and 0.7 for a metal's p."}, "notes": ["Our DFT code projects the states on free atoms' orbitals, made orthogonal by Löwdin's method, and our own script averages over energy, so counts and shares are approximate.", "Densities of states are of both spins, and are converged to about 5%, except beside narrow peaks and in dips. Those at the Fermi level are averaged over about 0.1 eV, so beside a steep edge they take in its tail.", "The rest of the states lies in shells that aren't named, such as most elements' outer s, or in no orbital, as between the atoms. Most metals' empty p shells aren't projected on, so their neighbours' counts and shares take in part of that weight.", "The empty d shell of Ca is projected on for the shares, and not for the counts.", "The d shell of Ca is wide enough to take in part of the neighbours' states, so its weight at the Fermi level can be too high."], "values": {"states_at_the_fermi_level_per_eV_per_atom": 1.15, "mean_states_per_eV_per_atom_in_ranges_from_the_fermi_level": {"−1.5 to 0 eV": 0.68, "−0.3 to 0 eV": 1.01, "0 to 0.3 eV": 1.06, "0 to 1.5 eV": 1.01}, "shares_at_the_fermi_level_percent": {"Ca 3d": 64, "the rest": 36}, "states_at_the_fermi_level_per_eV_per_atom_of_its_element": {"Ca 3d": 1.05}}, "structure": {"cell": {"a": 18.13, "b": 5.66, "c": 7.26, "beta": 104.49}, "sites": [["Ca", "2a", 0, 0, 0], ["Ca", "4i", 0.2037, 0, 0.6529], ["Ca", "4i", 0.375, 0, 0.1159], ["Ca", "4i", 0.4127, 0, 0.6436], ["Mg", "2c", 0, 0, 0.5], ["Mg", "4i", 0.1927, 0, 0.1708]], "relaxed_in": "r²SCAN", "starting_structure": "a calculated one from the Alexandria database"}, "ground_state": {"method": "r²SCAN", "program": "our DFT code", "energy_above_hull_meV_per_atom": 39, "magnetic_order": "none"}, "notes_on_the_results": {"notes": ["This analysis names no shell of its elements.", "Within 1.5 eV of the Fermi level the density of states, per eV and atom and averaged over about 0.1 eV, is highest (1.23) at +1.00 eV. Within 1.5 eV of the Fermi level it is lowest (0.50) at −1.35 eV."]}, "run_times": {"this_property": ["Our DFT code, r²SCAN single point with density of states (10 atoms, 245 k-points, 1,440-point k-mesh for the density of states): 89 s on 16 vCPUs (Intel Xeon)."]}}